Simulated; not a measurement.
{"formula": "Y2Sc4C3Bi3", "space_group": "C2/c", "property": "electric field gradients and quadrupole couplings", "method": {"name": "r²SCAN", "program": "dft", "known_error": "In our tests on 74 crystals, 83 quadrupole couplings of various elements lay typically 10% from the measured ones, and within 25% four times in five, though small ones can be far off."}, "notes": ["The gradients are for atoms at rest. Vzz is the tensor's principal value of largest size. A coupling is the size of eQVzz/h, for the isotope's tabulated quadrupole moment Q (Stone, IAEA, INDC(NDS)-0833, 2021, and for Bi arXiv:2503.19488). A site's number counts its element's sites in the structure's order. The gradients are calculated with harder PAW data than usual, which can change the gradients at elements other than Bi by about a tenth.", "Spin–orbit coupling is left out, which can move the gradients at and beside Bi. In our tests it moved some heavy elements' by next to nothing, and Bi's in Bi₂Se₃ by over half."], "values": {"sites": {"Y": {"Vzz_1e21_V_per_m2": 0.83, "asymmetry": 0.55}, "Sc1": {"Vzz_1e21_V_per_m2": 2.0, "asymmetry": 0.1, "isotope": "45Sc", "quadrupole_coupling_size_MHz": 10.6, "highest_NQR_line_MHz": 2.28}, "Sc2": {"Vzz_1e21_V_per_m2": 2.01, "asymmetry": 0.12, "isotope": "45Sc", "quadrupole_coupling_size_MHz": 10.7, "highest_NQR_line_MHz": 2.29}, "C1": {"Vzz_1e21_V_per_m2": 0.45, "asymmetry": 0.38}, "C2": {"Vzz_1e21_V_per_m2": 0.47, "asymmetry": 0.12}, "Bi1": {"Vzz_1e21_V_per_m2": -74.9, "asymmetry": 0.72, "Vzz_axis": "at 37° to its shortest bond (to Sc)", "isotope": "209Bi", "quadrupole_coupling_size_MHz": 764, "highest_NQR_line_MHz": 122}, "Bi2": {"Vzz_1e21_V_per_m2": -73.9, "asymmetry": 0.69, "Vzz_axis": "at 37° to its shortest bond (to Sc)", "isotope": "209Bi", "quadrupole_coupling_size_MHz": 754, "highest_NQR_line_MHz": 121}}}, "structure": {"cell": {"a": 10.621, "b": 6.134, "c": 15.247, "beta": 103.41}, "sites": [["Y", "8f", 0.0515, 0.0821, 0.9082], ["Sc", "8f", 0.1092, 0.4146, 0.0777], ["Sc", "8f", 0.225, 0.4179, 0.4223], ["C", "4c", 0.25, 0.25, 0], ["C", "8f", 0.0867, 0.26, 0.5], ["Bi", "4e", 0, 0.5464, 0.25], ["Bi", "8f", 0.1861, 0.1019, 0.2504]], "relaxed_in": "r²SCAN", "starting_structure": "a calculated one from the Open Quantum Materials Database"}, "ground_state": {"method": "r²SCAN", "program": "dft", "energy_above_hull_meV_per_atom": 77, "magnetic_order": "none"}, "notes_on_the_results": {"notes": ["By Löwdin's projections, Bi1's p orbital along the axis of Vzz holds 1.44 electrons, and the two across it 1.09 each on average; Bi2's p orbital along the axis of Vzz holds 1.44 electrons, and the two across it 1.09 each on average. These counts move charge from anions to cations, so they compare only between sites with like neighbours, and to about 0.03 electron. In our tests such counts followed large changes of a gradient, but not always those of about 10%.", "At Y, Sc1, Sc2, C1 and C2, a coarser mesh of k-points may change the gradient by up to a quarter, or by 0.04 × 10²¹ V/m² where it is small."]}, "run_times": {"this_property": ["r²SCAN single point with electric field gradients, 2 runs (24 atoms, 800 eV cutoff): 74 s (192 k-points) and 4.0 min (432 k-points) on 16 vCPUs (Intel Xeon).", "r²SCAN single point (24 atoms, 192 k-points): 43 s on 16 vCPUs (Intel Xeon).", "Together these used 96 vCPU-minutes."]}}